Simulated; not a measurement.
{"material": "amorphous SiO₂/largely crystalline HfO₂ with an oxide layer of 75% Dy and 25% Rb", "family": "dipole layers between amorphous silica and largely crystalline hafnia", "design": {"dopant": "Rb", "codopant": "Dy", "share": 75}, "added_cations_1e14_per_cm2": {"Dy": 5.44, "Rb": 1.81}, "method": "Learned potentials made this structure. NEP89 quenched the two films, and PET-MAD relaxed them, and then, with every mass set to 25 u, melted the middle of the stack at 5000 K, held it at 3200 K for 4.5 ps, cooled it to 1400 K in 9 ps and then to 100 K, and relaxed it. r²SCAN in our DFT code at 500 eV (PAW, Γ point, dipole correction) then relaxed it for up to 12 steps, towards 0.12 eV/Å. Atoms tagged 0 stayed where the potentials put them, and those tagged 2 moved as one body. The undoped stacks' and crystalline oxides' values were calculated beforehand in our DFT code, with the same PAW files. A threshold shift is the vacuum step of a blank, which is the same stack with a layer of HfO₂, less this stack's. The learned potential is poor for open 4f shells, so it melted Y in place of Dy, and only the DFT relaxation tells the two apart. There Dy is trivalent, with its 4f electrons held in the core, so their levels are left out of the gap.", "check_against_measurements": "This method missed its check: for six elements, differences between mean shifts were 0.32 V off, where 0.25 was allowed and predicting no change gives 0.44. That supports a large change's direction, and not its size. The other quantities are unchecked. Measured with Dy alone, in other stacks: about −0.25 V from a 1 nm cap, of which an unknown share reached the interface (Van Elshocht et al., Journal of Vacuum Science and Technology B 27, 209, 2009). No measured shift was compared for Rb.", "limits": "There is no silicon channel, gate metal or fixed charge, and the layer was put at the interface by hand. The potentials have no explicit long-range electrostatics. PET-MAD's energies favour large dipoles more than r²SCAN's do, so it probably exaggerates differences between layers. The slab's free faces can set its gap. The melt's height is fixed by an assumed volume for each oxide, which the added thickness mostly repeats.", "note": "This is one small glass. Its step scatters from glass to glass by 0.6 to 1.2 V, depending on the layer, so only the mean of many is a prediction. A state's shares are as our DFT code divides it among the atoms, and another division would give other shares.", "caution": "Some of these results are doubtful; see the notes after them.", "zero_of_the_shifts": "The blank only adds HfO₂ to HfO₂, which should shift nothing, yet its vacuum step lies 0.26 ± 0.05 V from that of the stack with no layer, for an unknown cause. So the zero of these shifts is unsure by about that much, and those from the blank were mostly more negative than the measured ones.", "threshold_shift_of_all_cells_V": {"mean": -0.789, "standard_error": 0.092, "cells": 127, "mean_from_the_stack_with_no_layer": -0.521}, "r2SCAN": {"vacuum_step_hafnia_less_silica_eV": -1.151, "slab_gap_eV": 4.556, "highest_filled_state_shares": {"O": 0.95, "Si": 0.0, "Hf": 0.04, "Dy": 0.01, "Rb": 0.0}, "lowest_empty_state_shares": {"O": 0.4, "Si": 0.0, "Hf": 0.6, "Dy": 0.0, "Rb": 0.0}, "threshold_shift_V": -0.551, "largest_force_left_eV_per_angstrom": 0.101, "dopants": {"Dy": {"effective_coordination_number": 5.22, "oxygen_bond_angstrom": 2.242, "share_of_its_oxygens_on_Si": 0.56, "share_of_its_oxygens_on_Hf": 0.56}, "Rb": {"effective_coordination_number": 5.59, "oxygen_bond_angstrom": 3.045, "share_of_its_oxygens_on_Si": 0.7, "share_of_its_oxygens_on_Hf": 0.4}}, "Si_O_Si_bridges": 41, "oxygens_on_one_Si": 14, "O_O_bonds": 0}, "structure_from_the_learned_potentials": {"cell_angstrom": [10.5, 10.5, 29.0], "elements": "O O O O O Si Si Si Si O Si Si O O O O O O O O Si Si O O Si Si O O O O Si O O Si Si O O Si O O Si Si Si Si O Si O O O O O O Si Si O O O Si O O O O O Si O O O O O Si O O Hf O Hf Hf Hf Hf O O O O O O O O O O O Hf O O O O O O O O O O O O O O Hf Hf Hf O O O O O Hf Hf Hf O O O O O Hf Hf Hf Hf Hf Hf O Hf O Hf Hf O O O O O Hf Hf O O Hf O O O O O Dy Rb O Dy Dy Rb Dy O O O Dy O O O O Dy", "tags": "011010011110010011100101011000111100001111111011100001110000000000111001221111211121211221222121121212211212212121211212122122221122111121222112111111111111111111", "positions_angstrom": [[1.5, 6.109, 8.453], [8.286, 3.453, 10.166], [0.05, 2.485, 11.132], [9.453, 1.032, 5.126], [10.35, 5.518, 16.784], [4.208, 8.184, 6.131], [9.647, 2.476, 5.921], [0.27, 4.782, 15.403], [1.544, 1.866, 11.143], [3.862, 9.795, 10.701], [7.941, 4.826, 9.33], [3.072, 6.487, 8.32], [7.533, 4.379, 7.822], [0.579, 5.958, 14.326], [8.498, 3.562, 5.508], [2.8, 2.696, 7.445], [1.633, 7.933, 12.891], [3.039, 6.696, 14.86], [5.573, 7.248, 11.689], [9.347, 2.106, 7.484], [7.524, 4.675, 6.236], [1.946, 6.559, 13.658], [7.769, 8.031, 7.565], [4.627, 4.705, 11.434], [6.704, 9.218, 7.595], [0.021, 6.766, 8.818], [5.706, 1.272, 13.109], [3.265, 4.152, 5.361], [8.193, 6.123, 5.852], [9.105, 8.671, 5.325], [5.183, 6.043, 10.665], [7.811, 1.872, 15.018], [9.133, 0.835, 9.639], [6.75, 0.668, 12.026], [9.963, 10.041, 5.638], [0.976, 9.902, 5.118], [5.645, 8.907, 6.41], [2.952, 1.328, 8.31], [6.038, 0.797, 10.574], [2.699, 2.789, 11.929], [9.31, 2.345, 15.22], [5.868, 8.388, 12.841], [9.023, 2.098, 10.69], [3.473, 4.213, 12.509], [0.332, 7.925, 9.87], [2.338, 2.895, 5.889], [6.929, 9.557, 12.308], [3.882, 6.618, 9.774], [6.599, 5.58, 9.943], [3.351, 7.867, 7.484], [0.69, 3.065, 5.756], [9.98, 10.101, 7.26], [4.397, 5.188, 5.999], [5.046, 10.314, 9.746], [5.889, 9.141, 9.008], [9.496, 3.945, 14.804], [5.934, 4.643, 5.796], [2.359, 10.478, 5.733], [3.961, 5.355, 7.567], [3.424, 9.337, 5.311], [2.252, 0.192, 7.365], [2.692, 1.472, 5.138], [4.458, 0.77, 8.574], [8.807, 7.499, 6.458], [10.143, 7.243, 7.321], [4.354, 6.725, 5.384], [2.086, 1.589, 9.641], [9.31, 5.743, 9.314], [9.922, 2.245, 16.743], [9.003, 0.622, 8.041], [7.481, 0.161, 7.612], [4.475, 9.106, 13.348], [4.027, 4.958, 23.453], [5.177, 3.206, 23.878], [8.165, 8.593, 19.693], [5.555, 3.166, 18.43], [0.626, 6.665, 18.354], [1.373, 1.38, 15.862], [10.427, 3.216, 23.882], [1.607, 10.197, 20.147], [7.189, 6.736, 20.144], [0.657, 10.122, 16.392], [2.735, 3.214, 23.829], [1.58, 1.436, 18.082], [5.498, 4.958, 22.064], [6.798, 3.175, 20.243], [9.771, 8.202, 18.519], [5.497, 8.459, 22.062], [10.424, 10.215, 23.877], [5.536, 10.192, 18.334], [7.982, 10.214, 23.827], [8.024, 8.463, 21.87], [5.498, 1.461, 22.059], [1.598, 0.411, 11.869], [2.733, 10.211, 23.824], [9.333, 10.47, 19.4], [5.31, 3.352, 16.413], [2.777, 1.466, 21.869], [5.553, 10.13, 16.301], [2.775, 8.465, 21.865], [6.44, 7.741, 14.18], [5.174, 10.21, 23.874], [5.172, 6.708, 23.877], [4.307, 6.717, 19.974], [5.691, 6.648, 18.374], [1.363, 10.216, 22.351], [2.969, 1.459, 19.686], [8.026, 4.962, 21.872], [10.423, 6.712, 23.878], [4.418, 8.403, 18.037], [7.981, 6.716, 23.828], [5.32, 6.413, 16.415], [6.616, 3.21, 22.352], [8.061, 1.47, 19.749], [1.366, 3.216, 22.354], [4.134, 10.188, 19.894], [9.908, 5.525, 19.38], [8.027, 1.465, 21.871], [6.856, 10.188, 20.185], [7.984, 3.214, 23.829], [3.107, 4.945, 19.808], [4.025, 8.459, 23.45], [9.276, 8.463, 23.455], [8.151, 4.809, 19.801], [6.612, 6.71, 22.353], [9.279, 4.962, 23.456], [2.731, 6.715, 23.82], [4.03, 1.46, 23.453], [1.694, 6.726, 20.206], [0.529, 9.967, 18.366], [6.614, 10.211, 22.352], [0.247, 8.465, 22.065], [1.651, 3.243, 20.175], [4.148, 3.143, 19.968], [1.813, 8.372, 18.184], [4.456, 4.917, 18.266], [9.279, 1.465, 23.456], [3.135, 8.402, 19.739], [0.249, 1.469, 22.066], [2.776, 4.96, 21.867], [1.361, 6.714, 22.349], [3.128, 1.044, 14.944], [6.873, 1.456, 18.15], [0.247, 4.964, 22.063], [6.972, 4.905, 18.235], [4.34, 1.442, 18.124], [0.421, 3.493, 18.287], [9.279, 9.196, 14.452], [1.522, 3.742, 15.763], [3.711, 4.816, 16.047], [3.602, 0.561, 12.926], [6.938, 5.009, 14.281], [5.709, 1.554, 15.379], [8.162, 1.481, 11.936], [6.918, 8.468, 18.201], [10.477, 1.506, 14.422], [4.672, 8.243, 15.543], [2.007, 5.126, 18.119], [2.391, 5.423, 12.549], [4.104, 3.922, 13.942], [9.238, 3.035, 19.534], [1.871, 8.824, 11.012]]}, "structure_after_r2SCAN": {"cell_angstrom": [10.5, 10.5, 29.0], "elements": "O O O O O Si Si Si Si O Si Si O O O O O O O O Si Si O O Si Si O O O O Si O O Si Si O O Si O O Si Si Si Si O Si O O O O O O Si Si O O O Si O O O O O Si O O O O O Si O O Hf O Hf Hf Hf Hf O O O O O O O O O O O Hf O O O O O O O O O O O O O O Hf Hf Hf O O O O O Hf Hf Hf O O O O O Hf Hf Hf Hf Hf Hf O Hf O Hf Hf O O O O O Hf Hf O O Hf O O O O O Dy Rb O Dy Dy Rb Dy O O O Dy O O O O Dy", "tags": "011010011110010011100101011000111100001111111011100001110000000000111001221111211121211221222121121212211212212121211212122122221122111121222112111111111111111111", "positions_angstrom": [[1.5, 6.109, 8.453], [8.335, 3.425, 10.159], [0.076, 2.413, 11.166], [9.453, 1.032, 5.126], [10.486, 5.192, 16.692], [4.208, 8.184, 6.131], [9.647, 2.476, 5.921], [0.369, 4.447, 15.306], [1.564, 1.774, 11.149], [3.873, 9.745, 10.694], [7.969, 4.797, 9.327], [3.072, 6.487, 8.32], [7.533, 4.379, 7.822], [0.645, 5.627, 14.225], [8.498, 3.562, 5.508], [2.8, 2.696, 7.445], [1.628, 7.753, 12.919], [3.071, 6.452, 14.844], [5.573, 7.18, 11.636], [9.347, 2.106, 7.484], [7.524, 4.675, 6.236], [1.987, 6.353, 13.633], [7.769, 8.031, 7.565], [4.681, 4.593, 11.346], [6.704, 9.218, 7.595], [0.024, 6.765, 8.82], [5.76, 1.154, 13.112], [3.265, 4.152, 5.361], [8.193, 6.123, 5.852], [9.105, 8.671, 5.325], [5.2, 5.969, 10.627], [7.938, 1.481, 14.967], [9.155, 0.812, 9.632], [6.791, 0.576, 12.008], [9.963, 10.041, 5.638], [0.976, 9.902, 5.118], [5.645, 8.907, 6.41], [2.952, 1.328, 8.31], [6.053, 0.739, 10.573], [2.748, 2.68, 11.899], [9.421, 2.004, 15.15], [5.906, 8.279, 12.804], [9.051, 2.061, 10.695], [3.546, 4.093, 12.437], [0.338, 7.915, 9.882], [2.338, 2.895, 5.889], [6.963, 9.46, 12.276], [3.885, 6.578, 9.769], [6.632, 5.545, 9.926], [3.351, 7.867, 7.484], [0.69, 3.065, 5.756], [9.98, 10.101, 7.26], [4.397, 5.188, 5.999], [5.04, 10.288, 9.733], [5.881, 9.118, 8.994], [9.582, 3.606, 14.737], [5.934, 4.643, 5.796], [2.359, 10.478, 5.733], [3.961, 5.355, 7.567], [3.424, 9.337, 5.311], [2.252, 0.192, 7.365], [2.692, 1.472, 5.138], [4.458, 0.77, 8.574], [8.807, 7.499, 6.458], [10.143, 7.243, 7.321], [4.354, 6.725, 5.384], [2.067, 1.554, 9.628], [9.326, 5.726, 9.308], [10.044, 1.908, 16.668], [9.003, 0.622, 8.041], [7.481, 0.161, 7.612], [4.523, 8.982, 13.342], [4.221, 4.57, 23.36], [5.371, 2.819, 23.785], [8.324, 8.224, 19.601], [5.71, 2.811, 18.343], [0.789, 6.284, 18.254], [1.473, 1.037, 15.806], [10.621, 2.829, 23.789], [1.769, 9.819, 20.05], [7.357, 6.354, 20.048], [0.768, 9.766, 16.307], [2.929, 2.827, 23.736], [1.722, 1.074, 17.988], [5.691, 4.571, 21.971], [6.965, 2.807, 20.146], [9.956, 7.812, 18.5], [5.69, 8.072, 21.969], [10.617, 9.828, 23.784], [5.696, 9.822, 18.272], [8.176, 9.826, 23.734], [8.218, 8.076, 21.777], [5.692, 1.074, 21.966], [1.637, 0.309, 11.851], [2.926, 9.824, 23.732], [9.468, 10.097, 19.26], [5.4, 3.019, 16.335], [2.97, 1.079, 21.776], [5.703, 9.761, 16.256], [2.968, 8.078, 21.772], [6.496, 7.556, 14.099], [5.368, 9.823, 23.781], [5.366, 6.321, 23.784], [4.483, 6.355, 19.894], [5.86, 6.281, 18.282], [1.556, 9.829, 22.258], [3.127, 1.092, 19.588], [8.219, 4.575, 21.779], [10.617, 6.325, 23.785], [4.584, 8.037, 17.963], [8.174, 6.329, 23.735], [5.437, 6.08, 16.321], [6.81, 2.823, 22.259], [8.216, 1.098, 19.648], [1.56, 2.829, 22.261], [4.293, 9.815, 19.818], [10.101, 5.099, 19.281], [8.221, 1.078, 21.778], [7.022, 9.815, 20.096], [8.178, 2.826, 23.736], [3.274, 4.579, 19.716], [4.219, 8.072, 23.357], [9.469, 8.076, 23.362], [8.322, 4.43, 19.702], [6.806, 6.323, 22.26], [9.472, 4.575, 23.363], [2.925, 6.328, 23.728], [4.224, 1.072, 23.36], [1.868, 6.342, 20.106], [0.685, 9.581, 18.279], [6.807, 9.824, 22.259], [0.44, 8.078, 21.972], [1.824, 2.866, 20.077], [4.315, 2.772, 19.878], [1.977, 7.994, 18.075], [4.632, 4.569, 18.2], [9.473, 1.078, 23.364], [3.298, 8.027, 19.642], [0.442, 1.082, 21.973], [2.97, 4.573, 21.774], [1.554, 6.327, 22.256], [3.25, 0.771, 14.934], [7.021, 1.096, 18.05], [0.44, 4.577, 21.97], [7.147, 4.532, 18.127], [4.493, 1.069, 18.037], [0.578, 3.136, 18.205], [9.303, 8.955, 14.344], [1.622, 3.418, 15.656], [3.807, 4.512, 15.991], [3.678, 0.458, 12.89], [7.04, 4.763, 14.28], [5.842, 1.194, 15.377], [8.181, 1.419, 11.918], [7.094, 8.094, 18.108], [10.593, 1.178, 14.35], [4.753, 7.934, 15.494], [2.189, 4.754, 18.004], [2.484, 5.319, 12.452], [4.176, 3.787, 13.862], [9.396, 2.65, 19.437], [1.909, 8.706, 11.069]]}, "notes_on_the_results": {"known_limit": "Where our DFT code holds a lanthanide's 4f shell in the core, it uses pslibrary's PAW files with an added f projector. That projector was set by agreement with VASP, so a repeat in VASP isn't wholly independent. "}, "run_times": ["melt and quench of 2 cells with the learned potential PET-MAD, 64 runs (162 atoms): 2,013 to 7,165 s each on 4 vCPUs (AMD EPYC, Intel Xeon).", "r²SCAN relaxation in our DFT code, 127 runs (162 atoms): 134 to 1,082 s each on 16 vCPUs (AMD EPYC, Intel Xeon).", "HSE06 single point in our DFT code, 4 runs (162 atoms): 441 to 840 s each on 16 vCPUs (AMD EPYC, Intel Xeon)."]}